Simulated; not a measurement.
{"formula": "LiHfAl6", "space_group": "P4/mmm", "property": "orbital make-up of the electronic states", "method": {"name": "r²SCAN, with Löwdin's projections of the states", "program": "our DFT code", "known_error": "In our tests on 61 crystals, our DFT code and VASP agreed within 0.05 eV on a centre and 1 point on a share nine times in ten, but another choice of orbitals often changes a share by 10 to 60% of itself, and typically moves a centre by 0.1 eV, or by 0.3 for an early metal's d and 0.7 for a metal's p."}, "notes": ["Our DFT code projects the states on free atoms' orbitals, made orthogonal by Löwdin's method, and our own script averages over energy, so counts and shares are approximate.", "A shell's centre is the mean energy of the middle 80% of its filled states, over all its element's atoms, and its marks are the means around their 10% and 90% points. Its count includes its share of the bonds, so a formally empty shell has one too.", "Energies are from the Fermi level, and states are counted down to −17 eV. A shell may have gaps between its marks, so its centre is a mean and needn't be a level. Weight in a distant band can pull a mark far out, and the centre too.", "Densities of states are of both spins, and are converged to about 5%, except beside narrow peaks and in dips. Those at the Fermi level are averaged over about 0.1 eV, so beside a steep edge they take in its tail.", "The rest of the states lies in shells that aren't named, such as most elements' outer s, or in no orbital, as between the atoms. Most metals' empty p shells aren't projected on, so their neighbours' counts and shares take in part of that weight.", "These states are calculated without spin–orbit coupling, which would split Hf 5d."], "values": {"filled_shells": {"Hf 5d": {"electrons_per_atom": 3.5, "centre_eV": -2.76, "lower_mark_eV": -5.9, "upper_mark_eV": -0.7}, "Al 3p": {"electrons_per_atom": 2.2, "centre_eV": -3.9, "lower_mark_eV": -8.0, "upper_mark_eV": -1.0}}, "states_at_the_fermi_level_per_eV_per_atom": 0.33, "mean_states_per_eV_per_atom_in_ranges_from_the_fermi_level": {"−1.5 to 0 eV": 0.29, "−0.3 to 0 eV": 0.34, "0 to 0.3 eV": 0.36, "0 to 1.5 eV": 0.42}, "shares_at_the_fermi_level_percent": {"Al 3p": 54, "Hf 5d": 24, "the rest": 22}, "states_at_the_fermi_level_per_eV_per_atom_of_its_element": {"Hf 5d": 0.64, "Al 3p": 0.24}}, "structure": {"cell": {"a": 4.023, "c": 8.091}, "sites": [["Li", "1a", 0, 0, 0], ["Hf", "1b", 0, 0, 0.5], ["Al", "1c", 0.5, 0.5, 0], ["Al", "1d", 0.5, 0.5, 0.5], ["Al", "4i", 0, 0.5, 0.242]], "relaxed_in": "r²SCAN", "starting_structure": "a calculated one from the Alexandria database"}, "ground_state": {"method": "r²SCAN", "program": "our DFT code", "energy_above_hull_meV_per_atom": 13, "magnetic_order": "none"}, "notes_on_the_results": {"notes": ["Within 1.5 eV of the Fermi level the density of states, per eV and atom and averaged over about 0.1 eV, is highest (0.53) at +1.05 eV. Within 1.5 eV of the Fermi level it is lowest (0.24) at −1.00 eV."]}, "run_times": {"this_property": ["Our DFT code, r²SCAN single point with density of states (8 atoms, 405 k-points, 2,048-point k-mesh for the density of states): 32 s on 4 vCPUs (Intel Xeon)."]}}